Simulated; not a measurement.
{"formula": "AuGa5Te8", "space_group": "P-42m", "property": "refractive index and optical absorption", "method": {"name": "r²SCAN+rVV10 by independent particles, moved to HSE06's gap, without excitons, local fields, phonons or spin–orbit coupling", "program": "dft", "known_error": "In our tests on 54 crystals with direct gaps over 1.2 eV, it missed the refractive index measured below the gap by 3% on average, while Abbe numbers were about a quarter too high, and absorption near the edge was often only half the measured."}, "notes": ["If p, d or f levels of Au and Te form a band edge, spin–orbit coupling mixes them, which can shrink the spread between polarisations.", "The remaining notes are on the crystal's structure and ground state.", "Without spin–orbit coupling, a narrow gap in r²SCAN+rVV10 of a compound of Sb, Te, Hg or Tl can be too wide as well as too narrow.", "With spin–orbit coupling a gap in r²SCAN+rVV10 is usually too narrow, so it needn't be nearer the real one than the gap without."], "caution": "Some of these results are doubtful; see the notes after them.", "values": {"refractive_index_at_long_wavelengths": 3.26, "electronic_permittivity": 10.6, "refractive_index_at_589_nm": 3.62, "refractive_index_at_589_nm_by_polarisation": {"across c": 3.43, "along c": 3.96}, "birefringence_at_long_wavelengths": 0.072, "birefringence_at_589_nm": 0.528, "abbe_number": null, "onset_of_direct_absorption_at_1_per_μm_eV": 1.13, "onset_above_band_gap_eV": 0.19, "onset_of_direct_absorption_at_10_per_μm_eV": 2.1, "direct_absorption_at_589_nm_per_μm": 10, "efficiency_of_an_ideal_solar_cell_0.5_μm_thick_by_direct_absorption_percent": 26.6}, "structure": {"cell": {"a": 5.917, "c": 12.151}, "sites": [["Au", "1a", 0, 0, 0], ["Ga", "1b", 0.5, 0.5, 0.5], ["Ga", "4m", 0, 0.5, 0.2492], ["Te", "4n", 0.23, 0.23, 0.3867], ["Te", "4n", 0.2715, 0.2715, 0.8783]], "relaxed_in": "r²SCAN+rVV10", "starting_structure": "a guess, made by putting other elements into a structure that a learned potential had relaxed, and scaling its cell"}, "ground_state": {"method": "r²SCAN+rVV10", "program": "dft", "energy_above_hull_meV_per_atom": 9, "magnetic_order": "none"}, "notes_on_the_results": {"notes": ["Every transition is moved up by 0.38 eV, which makes the least direct gap 0.99 eV, as in HSE06. The band gap in HSE06 is 0.93 eV, and without phonons nothing is absorbed between the two.", "The transition across r²SCAN+rVV10's least direct gap, at Γ, is allowed: its Kane energy 2|p|²/m is 1.75 eV, as a mean over polarisations (2.6 across c and 0.00 along c). That is summed over the 2 transitions within about 0.03 eV of the lowest.", "Some polarisation reaches 1 per μm at 1.07 eV, and at 1.16 eV all of them do, a spread of 0.09 eV. By axis, it is first reached at 1.07 eV across c and 1.16 eV along c.", "Up to 8 eV, the mean ε₂, smoothed by 0.1 eV, has a peak of 14 at 4.4 eV.", "Light of 589 nm lies above the direct gap, so the index there is the real part of a complex one, which we haven't tested and which can change fast with the wavelength. The mean index rises by 0.2622 from 656 to 486 nm, for an Abbe number of 10.0, which doesn't count, since the crystal absorbs at or near those wavelengths.", "Sunlight (AM1.5G) offers 51.7 mA/cm² above the band gap of 0.93 eV, of which a film 500 nm thick on a mirror, with no reflection at its front, absorbs 44.9 by direct transitions. With only the radiative loss of a perfect absorber with that gap, a film's efficiency would be 26.6%.", "Spin–orbit coupling, which is left out, narrows the least direct gap by 0.23 eV, and may move the onsets by as much.", "The onsets share the error of HSE06's gap. In our tests on 27 semiconductors to which it gave under 1 eV, HSE06 missed the measured gap by 0.2 eV on average.", "The remaining notes are on the crystal's structure and ground state.", "Another structure of this formula, one built by analogy with a form of AgIn₅Te₈, in space group C2, lies 5 meV per atom below the crystal."]}, "run_times": {"this_property": ["HSE06 single point with band energies (14 atoms, 75 k-points, bands at 6 k-points): 62 s on 16 vCPUs (AMD EPYC).", "r²SCAN+rVV10 single point with independent-particle optics (14 atoms, 72 k-points, 181 bands, k·p interpolation between the k-points): 2.0 min on 4 vCPUs (AMD EPYC).", "r²SCAN+rVV10 single point with independent-particle optics (14 atoms, 72 k-points, 1 k-point for the optics, 23 empty bands): 58 s on 4 vCPUs (AMD EPYC).", "Together these used 28 vCPU-minutes."]}}